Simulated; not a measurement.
{"formula": "Ba3ZnNb2O9", "space_group": "P-3m1", "property": "vacancy", "of": {"defect": "O vacancy", "site": ["O", "6i", 0.1722, 0.8278, 0.6757], "charge": 0}, "method": {"name": "r²SCAN supercell, relaxed in a fixed cell", "program": "dft", "known_error": "In 25 pure metals the vacancy's energy was 0.3 eV from the measured one on average and up to 1.1 eV off, and O's in twelve oxides 0.8 eV and up to 1.9; no alloy or metallic compound was checked, and of magnetic compounds only two oxides, whose O vacancies were 0.3 and 0.9 eV too high."}, "notes": ["It is in a supercell of 90 atoms that repeats every 10.0 Å.", "In the compound the chemical potential of O is at most its element's, and wherever it is lower, the vacancy costs less by as much.", "Only the neutral defect was calculated, though in a crystal with a gap a charged one may cost less.", "An element's sites are numbered in the order in which the structure lists them.", "The remaining notes are on the crystal's structure and ground state.", "In a wide-gap oxide of Ti, V, Nb, Ta, Mo or W, the gap in r²SCAN is typically 0 to 15% below the measured edge of absorption, by our tests."], "structure": {"cell": {"a": 5.789, "c": 7.11}, "sites": [["Ba", "1a", 0, 0, 0], ["Ba", "2d", "1/3", "2/3", 0.3352], ["Zn", "1b", 0, 0, 0.5], ["Nb", "2d", "1/3", "2/3", 0.8227], ["O", "3e", 0.5, 0, 0], ["O", "6i", 0.1722, 0.8278, 0.6757]], "relaxed_in": "r²SCAN", "starting_structure": "a calculated one from the Materials Project"}, "values": {"formation_energy_with_its_atom_put_in_its_element_eV": 5.89, "the_same_with_no_atom_moved_eV": 6.46, "element_as": "O₂ molecules", "change_of_net_moment_muB": 0.0}, "ground_state": {"method": "r²SCAN", "program": "dft", "energy_above_hull_meV_per_atom": 0, "magnetic_order": "none"}, "notes_on_the_results": {"notes": ["Of the sites that DFT relaxed, the cheapest is O2.", "Relaxing moves the nearest atoms: 1 Nb by 0.08 Å outwards; 1 Zn by 0.76 Å inwards. The only distance that shortens by 0.4 Å or more, to under 3.6 Å, is Nb–Zn, from 4.05 to 3.37 Å.", "The crystal's gap in r²SCAN is 3.36 eV, and the vacancy leaves 2.0 electrons in it, about 2.0 eV above the valence band.", "A learned potential (PET-OMat) gave DFT its first guesses, and found no other low minimum by pushing the atoms around this vacancy. From the undistorted crystal, DFT reached the same energy. Also relaxed: O1, 0.61 eV higher (its largest move is O's 0.07 Å and its highest filled level lies about 3.0 eV above the valence band)."]}, "run_times": {"this_property": ["The learned potential PET-OMat, relaxations of a supercell with a vacancy (89 atoms, 2 defect positions): 50 s on 16 vCPUs (Intel Xeon).", "r²SCAN relaxation in a fixed cell, 4 runs (2×2×2 k-mesh): from 43 s (90 atoms, 6 steps) to 79 s (89 atoms, 14 steps) on 16 vCPUs (AMD EPYC), summing to 3.6 min.", "r²SCAN single point, 9 runs (89 atoms): from 20 s (2×2×2 k-mesh) to 49 s (18 k-points) on 16 vCPUs (AMD EPYC), summing to 5.1 min.", "r²SCAN single point, 2 runs (15 atoms): 9 s (48 k-points) and 12 s (108 k-points) on 4 vCPUs (AMD EPYC).", "Together these used 2.6 vCPU-hours.", "Its runs, timed or not, include those on the perfect crystal, but not any shared ones behind its element's energy."]}}